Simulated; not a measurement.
{"formula": "KCr3Te3", "space_group": "P6_3/m", "property": "Bader charges", "method": {"name": "r²SCAN, with Bader's analysis of the density", "program": "our DFT code", "known_error": "In our tests on over 100 crystals, our DFT code's and VASP's mean charges of an element differed by 0.01 e in the median, and by about 0.3 e at most, in perchlorates, where our DFT code's match a calculation with all the electrons."}, "notes": ["A Bader charge is not an oxidation state: in a salt it's usually smaller, and in an alloy it also counts how the atoms share the space.", "Our own script averages the atoms' charges, and gives any maximum of the density on a bond between two like atoms of a non-metal or metalloid to those atoms.", "The values leave out spin–orbit coupling.", "The remaining notes are on the crystal's structure and ground state.", "r²SCAN can choose the wrong magnetic order, or give one to a crystal that really has none.", "r²SCAN puts the magnetic metals Cr, Fe and Co too low in energy beside many of their compounds, so this crystal's energy above the hull may be too high."], "caution": "The crystal's structure or ground state is in some doubt; see the notes after the results.", "values": {"mean_charges_e": {"K": 0.82, "Cr": 0.68, "Te": -0.95}, "mean_basin_volumes_Å3": {"K": 22.4, "Cr": 14.4, "Te": 42.2}}, "structure": {"cell": {"a": 9.682, "c": 4.739}, "sites": [["K", "2c", "1/3", "2/3", 0.25], ["Cr", "6h", 0.0385, 0.1983, 0.25], ["Te", "6h", 0.3563, 0.2883, 0.25]], "relaxed_in": "r²SCAN", "starting_structure": "a guess, made by putting other elements into another crystal's structure, and relaxing or resizing it with learned potentials"}, "ground_state": {"method": "r²SCAN", "program": "our DFT code", "energy_above_hull_meV_per_atom": 19, "magnetic_order": "antiferromagnetic"}, "notes_on_the_results": {"notes": ["The remaining notes are on the crystal's structure and ground state.", "Without a U, the gap in r²SCAN of a compound with moments on an open d shell can be several times too narrow."]}, "run_times": {"this_property": ["Our DFT code, r²SCAN single point with Bader charges (14 atoms, 128 k-points, spin-polarised): 52 s on 16 vCPUs (Intel Xeon)."]}}